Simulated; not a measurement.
{"fragment": "HCOO", "formula": "CHO2", "covered_by": "cymene*, 1 in the cell, or 0.6 a nm²", "abbreviations": {"cymene": "p-cymene, C10H14"}, "face": "Ru(0001)", "about": "Part of a network of reactions for the thermal atomic layer deposition of Ru on itself. The slab was cut from the crystal at rev-vdW-DF2's lattice (a = 2.711, c = 4.276 Å), and is 6.4 Å thick, with its lowest 50% of atoms held. In rev-vdW-DF2's tests of this slab with Cl, CO and an adatom, a finer k-mesh than the energies' moved an energy of adsorption by up to 0.01 eV (0.5%), a wider cell (where the site was the same) by 0.01 eV (0.6%), and more held layers by 0.07 eV (3.3%), where the percentages are of those energies' mean size.", "method": "Plane-wave PAW DFT in our DFT code. rev-vdW-DF2 made the structures and vibrations, from starts that learned potentials proposed, and r²SCAN+rVV10, optB88-vdW and RPBE are single points on those structures. optB88-vdW is close kin to rev-vdW-DF2, so their agreement shows little. RPBE has no dispersion, so it binds large fragments too weakly, to the slab and to each other. A star marks what is adsorbed. Energies are electronic, with no zero-point energy unless they say so. PET-MAD ran with D3 dispersion. The slab is Ru100, with its lowest 50 atoms held, in a cell of 1.59 nm² by 25 Å, with a dipole correction. Its k-mesh is 2×2 shifted for structures and 3×3 shifted for energies, which are extrapolated from a Gaussian smearing of 0.2 eV. Each energy had a search for lower electronic states. rev-vdW-DF2's also tested for a magnet, and the other methods have spin only where it found one. In a bond or a structure the slab's atoms are marked (s) and the layer's (l), and z is from the slab's highest atom under the layer alone. Atoms count as bonded within 1.22 times the sum of their covalent radii plus 0.1 Å, and hollows of different stacking aren't told apart. Wavenumbers are with the slab held still, so by the reduced mass the stretch of a bond to one of its atoms is too low, by up to about half where that atom is much the lighter. The layer is held still too, so the stretch of a heavy atom's bond to one of its light atoms can be several times too low. The layer's copies are spectators, and whatever the equation names is added to them. Every structure has that same count, which stay whole on the slab but are arranged anew, and its energy is taken against the layer alone, as its own search arranged it, which needn't be the lowest way. What is added can squeeze the spectators into the rest of a small cell, which can cost more than on a wide face at this coverage. Only a metal atom that is added, bare or in a complex, may bond to spectators, and not if one of its ligands is their like. Any other bond to one counts as another species, and so as another step. Whether such a layer would form, or last at a process's temperature, isn't tested here.", "the_layer_alone_in_rev-vdW-DF2": {"copies_by_their_bonds": {"C to 1 Ru (×5); H to 1 Ru": 1}}, "known_errors": ["Against 9 binding energies of H, O and small molecules on Ru, Rh and Ir, derived from measurements, the mean absolute error was 0.33 eV (29% of the mean size) in rev-vdW-DF2, 0.49 (43%) in r²SCAN+rVV10, 0.33 (29%) in optB88-vdW and 0.29 (25%) in RPBE. In rev-vdW-DF2, all of them were too strong. RPBE's error is mostly that of NH₃ and two alkanes, which it binds too weakly or not at all. In rev-vdW-DF2, 7 differences between them of over 0.2 eV (0.61 on average) were 25% off, and 100% had the right sign. So rev-vdW-DF2 missed our pass mark (0.2 eV and 25%, with differences under 50% off and 85% right in sign). Trends between faces are barely tested. No measured case had a halogen, a precursor or a large ligand, or was on Mo or a compound.", "That check is of clean faces. Among spectators only two values were checked, water's binding among O on Ru and CO's barrier to burning among O on Rh (with 0.44 of a layer, against the measured 0.5), and the mean absolute error was 0.18 eV (20% of the mean size) in rev-vdW-DF2, 0.33 (37%) in r²SCAN+rVV10, 0.18 (21%) in optB88-vdW and 0.27 (30%) in RPBE. These are too few for a pass.", "A lower arrangement may exist. A fragment that is no step's reactant has seldom had such a start.", "Of 161 random states and tops on covered faces, a search twice as long from another seed found one lower by over 0.1 eV for 29 (18%), by 1.12 eV at most, and only a higher one for 25. It found one for 1 of the 2 that had none.", "In 14 random cases with no spin in the narrower cells, VASP's r²SCAN+rVV10 gave the saddles' heights over their two ends within 0.008 eV of this program's on average (1.0% of their mean size), and 0.04 eV at worst."], "search": "The learned potential PET-MAD relaxed 56 starts, and then 32 changes to the lowest. Some were set aside, as it bonded to a spectator (3 starts). Another learned potential relaxed the lowest again. DFT relaxed 4 of the proposed structures.", "reaction": "2 H2O(g) + CH4(g) → HCOO* + 3.5 H2(g)", "its_energy_eV": {"covered": {"rev-vdW-DF2": 0.65, "r²SCAN+rVV10": 0.71, "optB88-vdW": 0.48, "RPBE": 1.62, "range": "1.14 eV, 132% of their mean size (0.23 eV without RPBE)", "signs": "agree"}, "clean": {"rev-vdW-DF2": 0.67, "r²SCAN+rVV10": 0.73, "optB88-vdW": 0.54, "RPBE": 1.57}}, "rise_from_the_clean_face_eV": {"rev-vdW-DF2": -0.02, "r²SCAN+rVV10": -0.02, "optB88-vdW": -0.05, "RPBE": 0.05, "range": "0.10 eV, of values near zero (0.03 eV without RPBE)", "signs": "differ, but only by RPBE's"}, "in_rev-vdW-DF2": {"bonded": "O to 1 Ru (×2)", "bonded_on_the_clean_face": "O to 1 Ru (×2)", "bonds_to_the_slab_Å": {"O1–Ru(s)": [2.12], "O4–Ru(s)": [2.13]}, "own_bonds_Å": {"O1–C2": 1.27, "C2–H3": 1.11, "C2–O4": 1.27}, "bader_charge_e": -0.63, "bader_charges_e": {"O1": -1.13, "C2": 1.57, "H3": 0.06, "O4": -1.13}, "work_function_eV": {"the_layer_alone": 4.25, "with_it": 4.12}, "wavenumbers_cm-1": "85 122 136 305 317 338 741 948 1297 1328 1498 2928", "to_the_nearest_spectators_Å": ["O4–H(l) 2.57"], "structure_Å": "O1 0.00 0.00 2.09; C2 1.13 0.03 2.65; H3 1.13 0.03 3.75; O4 2.27 0.07 2.09; Ru(s) -0.19 0.02 -0.03; Ru(s) 2.51 0.03 -0.03; H(l) 4.83 0.07 1.85"}, "notes": ["Some of the clean face's values are from a cell of another width."], "run_times": ["a search for a fragment's layers with the learned potential PET-MAD (244 atoms): 3,726 s on 16 vCPUs (AMD EPYC).", "anneals by molecular dynamics, and relaxations with a learned potential, and not DFT (124 atoms): 136 s on one shared H100.", "relaxations with a learned potential, and not DFT, 2 runs (124 to 128 atoms): 2 s each on one shared H100.", "rev-vdW-DF2 relaxation of a slab in our DFT code, 9 runs (124 to 128 atoms): 252 to 1,069 s each on 16 vCPUs (AMD EPYC).", "a run of our DFT code that needed more memory (124 atoms): 637 s on 16 vCPUs (AMD EPYC).", "rev-vdW-DF2 single point on a slab in our DFT code, with a search for lower electronic states (124 atoms): 344 s on 32 vCPUs (AMD EPYC).", "a search for a fragment's poses with the learned potential PET-MAD (104 atoms): 648 s on 16 vCPUs (AMD EPYC).", "a search for a fragment's poses among spectators with the learned potential PET-MAD (128 atoms): 324 s on 16 vCPUs (Intel Xeon).", "r²SCAN+rVV10 single point on a slab in our DFT code, with a search for lower electronic states, 2 runs (124 to 128 atoms): 345 to 509 s each on 16 vCPUs (AMD EPYC).", "optB88-vdW single point on a slab in our DFT code, with a search for lower electronic states, 2 runs (124 to 128 atoms): 95 to 185 s each on 16 vCPUs (AMD EPYC).", "RPBE single point on a slab in our DFT code, with a search for lower electronic states, 2 runs (124 to 128 atoms): 77 to 222 s each on 16 vCPUs (AMD EPYC).", "rev-vdW-DF2 single point on a slab in our DFT code, with a search for lower electronic states, 2 runs (124 to 128 atoms): 85 to 1,285 s each on 16 vCPUs (AMD EPYC).", "rev-vdW-DF2 force constants of an adsorbate by finite differences in our DFT code (128 atoms): 1,049 s on 16 vCPUs (AMD EPYC)."]}